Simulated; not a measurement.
{"formula": "CaNb2O6", "space_group": "C2/m", "property": "surface energy and band edges", "of": {"face": "(0 0 1)", "termination": "O, with Nb at 0.41 Å, O at 0.79 Å and O at 2.03 Å beneath it as cut"}, "method": {"name": "r²SCAN on a slab, with HSE06 for the band edges that are marked so", "program": "dft", "known_error": "In our tests on ten faces, ionisation energies were on average 0.4 eV off in HSE06 and 0.8 in r²SCAN, and up to 1.1 and 1.7 too low (MgO), and seven faces' affinities 0.3 and 0.4 eV off on average, and up to 0.9 and 1.2; the surface energy is untested."}, "notes": ["The band edges are the crystal's own, and leave out the face's states in the gap.", "The cut breaks 21.0 Nb–O (2.23 to 2.29 Å) bonds per nm², for the two new faces together.", "The slab is bare and stoichiometric. A learned potential (PET-OMat) chose its cut and starting positions, from which r²SCAN relaxed it, with its middle held. A reconstruction may have been missed.", "The remaining notes are on the crystal's structure and ground state.", "In a wide-gap oxide of Ti, V, Nb, Ta, Mo or W, the gap in r²SCAN is typically 0 to 15% below the measured edge of absorption, by our tests."], "values": {"surface_energy_J_per_m2": 1.17, "ionisation_energy_eV": 6.83, "electron_affinity_eV": 2.64, "ionisation_energy_hse06_eV": 7.52, "electron_affinity_hse06_eV": 2.25, "gap_at_face_eV": 4.06, "filled_surface_states_above_valence_top_eV": 0.12, "tensile_surface_stress_averaged_over_directions_N_per_m": 3.3, "outer_atoms_move_out_from_slab_middle_A": {"O": 0.21}}, "structure": {"cell": {"a": 9.99, "b": 3.816, "c": 7.229, "beta": 115.86}, "sites": [["Ca", "2a", 0, 0, 0], ["Nb", "4i", 0.1799, 0, 0.6305], ["O", "4i", 0.0182, 0, 0.6888], ["O", "4i", 0.2994, 0, 0.432], ["O", "4i", 0.3377, 0, 0.8804]], "relaxed_in": "r²SCAN", "starting_structure": "a calculated one from the Alexandria database", "slab": {"atoms": 27, "thickness_A": 19.5, "surface_cell": {"a": 3.82, "b": 5.35, "gamma": 110.9}}}, "ground_state": {"method": "r²SCAN", "program": "dft", "energy_above_hull_meV_per_atom": 16, "magnetic_order": "none"}, "notes_on_the_results": {"notes": ["Another cut of this face gives 0.98 J/m².", "The remaining notes are on the crystal's structure and ground state.", "The crystal lies 16 meV per atom above another structure of this formula, a measured one (COD 9000191) in space group Pbcn."]}, "run_times": {"this_property": ["The learned potential PET-OMat, first guess at the structure, which DFT may not use (9 atoms): 11 s on 4 vCPUs (AMD EPYC).", "The learned potential PET-OMat, screening and relaxations of candidate slabs, 3 runs (at most 128 atoms): from 68 s (1 face) to 6.6 min (13 faces) on 16 vCPUs, summing to 9.1 min.", "r²SCAN relaxation in a fixed cell, 8 runs (cell with vacuum): from 9 s (18 atoms, 15 k-points, 5 steps) to 35 s (81 atoms, 6 k-points, 8 steps) on 16 vCPUs (AMD EPYC), summing to 2.7 min.", "r²SCAN single point, 10 runs: from 9 s (9 atoms, 126 k-points) to 29 s (54 atoms, 4 k-points, cell with vacuum) on 4 vCPUs (AMD EPYC), summing to 2.8 min.", "r²SCAN single point, 6 runs (cell with vacuum): from 12 s (27 atoms, 36 k-points) to 23 s (81 atoms, 9 k-points) on 16 vCPUs (AMD EPYC), summing to 1.7 min.", "r²SCAN single point with band energies, 4 runs (cell with vacuum): from 21 s (27 atoms, 36 k-points, bands at 43 k-points) to 47 s (81 atoms, 9 k-points, bands at 17 k-points) on 16 vCPUs (AMD EPYC), summing to 2.4 min.", "r²SCAN single point with band energies, 2 runs (9 atoms, bands at 1 k-point): 4 s (50 k-points) and 4 s (81 k-points) on 4 vCPUs (AMD EPYC).", "HSE06 single point with band energies (9 atoms, 50 k-points, bands at 6 k-points): 11 s on 16 vCPUs (AMD EPYC).", "HSE06 single point, 4 runs (cell with vacuum): from 21 s (18 atoms, 16 k-points) to 95 s (54 atoms, 4 k-points) on 16 vCPUs, summing to 3.2 min.", "Together these used 5.3 vCPU-hours.", "These runs were for 4 cuts of its faces together."]}}